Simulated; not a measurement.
{"fragment": "SiH4", "formula": "SiH4", "covered_by": "Si*, 24 in the cell, or 17.7 a nm²", "face": "Mo₃Si(110)", "about": "Part of a network of reactions for the thermal atomic layer deposition of Mo3Si on itself. The slab was cut from the crystal at rev-vdW-DF2's lattice (a = 4.891 Å), and is 6.7 Å thick, with its lowest 44% of atoms held and Si outermost. In rev-vdW-DF2 it had the lowest surface energy of 15 endings of 5 low-index faces that aren't polar, each in its smallest cell, at chemical potentials midway between those of the film's equilibria with its two neighbouring solids. In rev-vdW-DF2's tests of this slab with Cl, CO and an adatom, a finer k-mesh than the energies' moved an energy of adsorption by up to 0.008 eV (0.5%), a wider cell (where the site was the same) by 0.005 eV (0.3%), and more held layers by 0.05 eV (3.1%), where the percentages are of those energies' mean size.", "method": "Plane-wave PAW DFT in our DFT code. rev-vdW-DF2 made the structures and vibrations, from starts that learned potentials proposed, and r²SCAN+rVV10, optB88-vdW and RPBE are single points on those structures. optB88-vdW is close kin to rev-vdW-DF2, so their agreement shows little. RPBE has no dispersion, so it binds large fragments too weakly, to the slab and to each other. A star marks what is adsorbed. Energies are electronic, with no zero-point energy unless they say so. PET-MAD ran with D3 dispersion. The slab is Mo48Si24, with its lowest 32 atoms held, in a cell of 1.35 nm² by 25 Å, with a dipole correction. Its k-mesh is 2×2 shifted for structures and 3×3 shifted for energies, which are extrapolated from a Gaussian smearing of 0.2 eV. Each energy had a search for lower electronic states. rev-vdW-DF2's also tested for a magnet, and the other methods have spin only where it found one. In a bond or a structure the slab's atoms are marked (s) and the layer's (l), and z is from the slab's highest atom under the layer alone. Atoms count as bonded within 1.22 times the sum of their covalent radii plus 0.1 Å, and hollows of different stacking aren't told apart. Wavenumbers are with the slab held still, so by the reduced mass the stretch of a bond to one of its atoms is too low, by up to about half where that atom is much the lighter. The layer is held still too, so the stretch of a heavy atom's bond to one of its light atoms can be several times too low. The layer serves as the surface. Its atoms stay near their places in the lowest arrangement found in which all touch the slab, and none of the slab's moves by over about 1.8 Å. Each energy is taken against that layer alone. Whatever the equation names is added to the whole layer. Whether such a layer would form, or last at a process's temperature, isn't tested here.", "the_layer_alone_in_rev-vdW-DF2": {"copies_by_their_bonds": {"Si to 1 Si": 7, "Si to 3 Mo and 2 Si": 5, "Si to 2 Mo and 2 Si": 4, "Si to 1 Mo": 3, "Si to 2 Mo and 1 Si": 2, "Si to 3 Mo and 1 Si": 2, "Si to 3 Mo and 3 Si": 1}, "contacts_of_bonding_length_between_copies": {"Si–Si": 40}}, "known_errors": ["Against 9 binding energies of H, O and small molecules on Ru, Rh and Ir, derived from measurements, the mean absolute error was 0.33 eV (29% of the mean size) in rev-vdW-DF2, 0.49 (43%) in r²SCAN+rVV10, 0.33 (29%) in optB88-vdW and 0.29 (25%) in RPBE. In rev-vdW-DF2, all of them were too strong. RPBE's error is mostly that of NH₃ and two alkanes, which it binds too weakly or not at all. In rev-vdW-DF2, 7 differences between them of over 0.2 eV (0.61 on average) were 25% off, and 100% had the right sign. So rev-vdW-DF2 missed our pass mark (0.2 eV and 25%, with differences under 50% off and 85% right in sign). Trends between faces are barely tested. No measured case had a halogen, a precursor or a large ligand, or was on Mo or a compound.", "That check is of clean faces. Among spectators only two values were checked, water's binding among O on Ru and CO's barrier to burning among O on Rh (with 0.44 of a layer, against the measured 0.5), and the mean absolute error was 0.18 eV (20% of the mean size) in rev-vdW-DF2, 0.33 (37%) in r²SCAN+rVV10, 0.18 (21%) in optB88-vdW and 0.27 (30%) in RPBE. These are too few for a pass.", "A lower arrangement may exist. A fragment that is no step's reactant has seldom had such a start.", "Of 161 random states and tops on covered faces, a search twice as long from another seed found one lower by over 0.1 eV for 29 (18%), by 1.12 eV at most, and only a higher one for 25. It found one for 1 of the 2 that had none.", "In 14 random cases with no spin in the narrower cells, VASP's r²SCAN+rVV10 gave the saddles' heights over their two ends within 0.008 eV of this program's on average (1.0% of their mean size), and 0.04 eV at worst."], "search": "The learned potential PET-MAD relaxed 32 starts, and then 16 changes to the lowest. The starts brought the free molecule down onto the layer, so a lower form may lie behind a barrier. Another learned potential relaxed the lowest again, with more starts. DFT relaxed 5 of the proposed structures.", "reaction": "SiH4(g) → SiH4*", "its_energy_eV": {"covered": {"rev-vdW-DF2": -0.34, "r²SCAN+rVV10": -0.32, "optB88-vdW": -0.4, "RPBE": 0.17, "range": "0.57 eV, 185% of their mean size (0.08 eV without RPBE)", "signs": "differ, but only by RPBE's"}, "clean": {"rev-vdW-DF2": -1.39, "r²SCAN+rVV10": -1.52, "optB88-vdW": -1.25, "RPBE": -0.84}}, "rise_from_the_clean_face_eV": {"rev-vdW-DF2": 1.05, "r²SCAN+rVV10": 1.2, "optB88-vdW": 0.86, "RPBE": 1.01, "range": "0.34 eV, 33% of their mean size (0.34 eV without RPBE)", "signs": "agree"}, "in_rev-vdW-DF2": {"bonded": "no bond to the slab", "bonded_on_the_clean_face": "Si to 2 Mo and 2 Si; H to 1 Mo (×2)", "bonds_to_the_slab_Å": "none, and the nearest contact is 3.04 Å", "own_bonds_Å": {"Si1–H2": 1.49, "Si1–H3": 1.5, "Si1–H4": 1.5, "Si1–H5": 1.49}, "bader_charge_e": -0.03, "bader_charges_e": {"Si1": 2.6, "H2": -0.65, "H3": -0.66, "H4": -0.66, "H5": -0.65}, "work_function_eV": {"the_layer_alone": 4.65, "with_it": 4.61}, "wavenumbers_cm-1": "38 55 69 110 150 165 857 868 870 930 932 2129 2141 2163 2169", "structure_Å": "Si1 0.00 0.00 4.58; H2 -0.80 -1.18 5.03; H3 -0.84 0.87 3.70; H4 1.19 -0.47 3.81; H5 0.46 0.79 5.76"}, "notes": ["SiH4* is bound differently on the clean face (Si to 2 Mo and 2 Si; H to 1 Mo (×2)), so the two faces' values are of unlike states."], "run_times": ["a search for a fragment's layers with the learned potential PET-MAD (104 atoms): 2,033 s on 16 vCPUs (AMD EPYC).", "anneals by molecular dynamics, and relaxations with a learned potential, and not DFT (96 atoms): 96 s on one shared H100.", "relaxations with a learned potential, and not DFT, 2 runs (96 to 101 atoms): 3 to 8 s each on one shared H100.", "rev-vdW-DF2 relaxation of a slab in our DFT code, 9 runs (96 to 101 atoms): 106 to 744 s each on 16 vCPUs (AMD EPYC, Intel Xeon).", "rev-vdW-DF2 single point on a slab in our DFT code, with a search for lower electronic states, 4 runs (96 to 101 atoms): 51 to 782 s each on 16 vCPUs (AMD EPYC, Intel Xeon).", "a search for a fragment's poses with the learned potential PET-MAD (101 atoms): 252 s on 16 vCPUs (AMD EPYC).", "r²SCAN+rVV10 single point on a slab in our DFT code, with a search for lower electronic states, 2 runs (96 to 101 atoms): 280 to 447 s each on 16 vCPUs (AMD EPYC, Intel Xeon).", "optB88-vdW single point on a slab in our DFT code, with a search for lower electronic states, 2 runs (96 to 101 atoms): 88 to 137 s each on 16 vCPUs (AMD EPYC, Intel Xeon).", "RPBE single point on a slab in our DFT code, with a search for lower electronic states, 2 runs (96 to 101 atoms): 40 to 63 s each on 16 vCPUs (AMD EPYC, Intel Xeon).", "rev-vdW-DF2 force constants of an adsorbate by finite differences in our DFT code (101 atoms): 975 s on 16 vCPUs (Intel Xeon)."]}